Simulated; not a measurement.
{"material": "amorphous HfTiO₄ on GaP", "family": "amorphous insulators on silicon, germanium and other cubic channels", "design": {"channel": "GaP", "host": "Ti", "guest": "Hf", "share": 0.5, "nitrogen": 0}, "what": "one cell of amorphous HfTiO₄", "formula": "Hf17Ti17O68", "method": "Quenched from the melt with the learned potential PET-MAD, which also gave the vibrations, and relaxed with its cell in r²SCAN (our DFT code). The gap with vibrations is from one snapshot, so its difference from the gap at rest is noisy. A gap is at Γ. It passes over one filled level for every 20 anions, and up to as many empty ones that are spread over fewer than ten atoms. The optical permittivity is from r²SCAN in VASP.", "check_against_measurements": {"summary": "This method failed its check, against internal photoemission from one group on 12 channels and photoemission from seven groups on silicon. Between channels, a change in the insulator's conduction edge over the channel's valence edge was 0.68 eV off (root mean square), where 0.5 was allowed and predicting no change gives 0.70. A change of insulator was 0.69 eV off for electrons, against 0.64, and 0.87 for holes, against 0.92. Without silica, both were about twice as far off as predicting no change. Against internal photoemission, the conduction edges of insulators other than silica lay 0.5 eV too low on silicon, on average, and 0.5 eV too high on germanium. Barriers for holes were 0.7 eV too high on average, and Al₂O₃'s and HfO₂'s on silicon 0.9 to 2.3 eV too high. Nine of the alloy channels weren't compared, SiGe among them. The channel's gap, which the barrier for electrons subtracts, is unchecked, as are the density, the permittivity and the bonds.", "properties": {}}, "caveats": ["By our own rule, a cell is partly crystallised if its cations' strongest Bragg peak is over half a perfect crystal's. Glassy ones have 0.15 to 0.4 of it, and some lie between.", "The hybrid's gaps of these glasses can miss those of real films by about 2 eV either way. Silica's is 9.9 eV against a measured 8.9 (Afanas'ev and Stesmans, 2000)."], "quench_ps": 13.8, "partly_crystallised": false, "density_g_cm3": 6.201, "optical_permittivity_zz": 4.388, "gap_ev": {"r2scan": 3.611, "hse06": 4.793, "dielectric_dependent_pbe0": 5.349, "dielectric_dependent_pbe0_with_vibrations": 5.184}, "cations": {"Hf": {"anions_around": 6.471, "median_bond_angstrom": 2.11}, "Ti": {"anions_around": 5.353, "median_bond_angstrom": 1.915}}, "largest_force_left_ev_angstrom": 0.041, "structure_from_learned_potential": {"lattice_angstrom": [[10.993, 0.0, 0.0], [0.0, 10.993, 0.0], [0.0, 0.0, 10.993]], "sites_fractional": [["O", 0.0501, 0.7615, 0.744], ["O", 0.5996, 0.4834, 0.4808], ["O", 0.8855, 0.455, 0.8198], ["O", 0.7821, 0.7488, 0.133], ["Ti", 0.3804, 0.5114, 0.7549], ["O", 0.6189, 0.7614, 0.4771], ["O", 0.3684, 0.5089, 0.3911], ["O", 0.0781, 0.1284, 0.6694], ["O", 0.4389, 0.2884, 0.4048], ["Ti", 0.1151, 0.4542, 0.1844], ["Hf", 0.6067, 0.0448, 0.8243], ["Hf", 0.3272, 0.3782, 0.0238], ["O", 0.0663, 0.3129, 0.5004], ["O", 0.2709, 0.9779, 0.0919], ["Hf", 0.2584, 0.3621, 0.432], ["O", 0.0002, 0.7194, 0.2664], ["O", 0.6145, 0.2239, 0.9346], ["Hf", 0.743, 0.8289, 0.598], ["Ti", 0.9629, 0.3722, 0.6163], ["O", 0.7563, 0.3792, 0.0338], ["O", 0.9577, 0.8936, 0.0776], ["O", 0.8739, 0.2508, 0.6798], ["O", 0.6676, 0.3914, 0.7285], ["O", 0.6882, 0.9423, 0.9881], ["Hf", 0.3581, 0.8549, 0.2081], ["O", 0.1087, 0.7382, 0.0392], ["Hf", 0.463, 0.1427, 0.5306], ["Ti", 0.9729, 0.2022, 0.091], ["O", 0.2626, 0.1062, 0.8282], ["O", 0.0158, 0.5511, 0.6188], ["O", 0.3872, 0.7605, 0.0526], ["O", 0.8743, 0.9588, 0.6268], ["O", 0.53, 0.1442, 0.6938], ["O", 0.855, 0.7633, 0.4403], ["Ti", 0.307, 0.9872, 0.9307], ["Hf", 0.5301, 0.4291, 0.316], ["O", 0.1001, 0.1247, 0.1455], ["Hf", 0.0273, 0.8654, 0.3823], ["Ti", 0.8285, 0.437, 0.1825], ["Ti", 0.951, 0.7102, 0.1091], ["Ti", 0.2846, 0.8696, 0.4733], ["O", 0.3748, 0.9885, 0.5302], ["Hf", 0.0897, 0.1181, 0.4852], ["O", 0.2695, 0.4918, 0.6174], ["O", 0.9964, 0.9953, 0.8607], ["Ti", 0.0417, 0.4058, 0.892], ["Ti", 0.5884, 0.0152, 0.2813], ["Hf", 0.9233, 0.6311, 0.7824], ["Ti", 0.5615, 0.8166, 0.0093], ["O", 0.9046, 0.7337, 0.9238], ["O", 0.9549, 0.3313, 0.2069], ["O", 0.9655, 0.533, 0.1014], ["O", 0.3904, 0.7741, 0.367], ["O", 0.8378, 0.4624, 0.5339], ["O", 0.2256, 0.1709, 0.3809], ["O", 0.1352, 0.9392, 0.5224], ["O", 0.5097, 0.5747, 0.6633], ["O", 0.3244, 0.7379, 0.5715], ["O", 0.9732, 0.0378, 0.3802], ["O", 0.7718, 0.6626, 0.6755], ["O", 0.8161, 0.5651, 0.2985], ["O", 0.2361, 0.5407, 0.1071], ["Ti", 0.6191, 0.2802, 0.0937], ["Hf", 0.9563, 0.5949, 0.4297], ["O", 0.4884, 0.3837, 0.1321], ["Ti", 0.6813, 0.5069, 0.6216], ["O", 0.3538, 0.2009, 0.0512], ["O", 0.9427, 0.2582, 0.9308], ["O", 0.6903, 0.3582, 0.2498], ["O", 0.3933, 0.5257, 0.9299], ["O", 0.6055, 0.1391, 0.1774], ["O", 0.1339, 0.3518, 0.0247], ["O", 0.552, 0.8467, 0.1984], ["O", 0.1992, 0.8848, 0.3099], ["O", 0.4681, 0.9487, 0.9123], ["O", 0.2415, 0.3397, 0.2326], ["O", 0.6383, 0.9082, 0.7133], ["O", 0.7782, 0.1099, 0.8171], ["O", 0.0944, 0.495, 0.3465], ["O", 0.6067, 0.6995, 0.9325], ["Hf", 0.7718, 0.2954, 0.8512], ["Ti", 0.9258, 0.0734, 0.731], ["O", 0.2986, 0.2424, 0.5885], ["O", 0.218, 0.8561, 0.8837], ["O", 0.32, 0.3473, 0.8271], ["O", 0.0951, 0.5606, 0.8674], ["Hf", 0.4665, 0.6449, 0.4778], ["O", 0.2975, 0.6551, 0.7815], ["Hf", 0.2605, 0.6664, 0.9631], ["Hf", 0.1721, 0.6541, 0.6419], ["Ti", 0.2257, 0.2346, 0.7361], ["Hf", 0.7035, 0.7327, 0.299], ["O", 0.4109, 0.0234, 0.2707], ["O", 0.5643, 0.6121, 0.2947], ["O", 0.5996, 0.0698, 0.4336], ["O", 0.0944, 0.7153, 0.4819], ["Hf", 0.2717, 0.1384, 0.1991], ["O", 0.7443, 0.9315, 0.2721], ["O", 0.8415, 0.1104, 0.1084], ["Ti", 0.8045, 0.9455, 0.1082], ["Ti", 0.042, 0.8466, 0.9068], ["O", 0.0926, 0.347, 0.7467]]}, "structure_after_r2scan": {"lattice_angstrom": [[10.924, 0.091, -0.076], [0.091, 11.077, -0.042], [-0.076, -0.042, 10.925]], "sites_fractional": [["O", 0.0485, 0.756, 0.7443], ["O", 0.6005, 0.4905, 0.48], ["O", 0.8834, 0.4538, 0.8191], ["O", 0.7804, 0.752, 0.132], ["Ti", 0.385, 0.5079, 0.7559], ["O", 0.6166, 0.7642, 0.4752], ["O", 0.3679, 0.5122, 0.3888], ["O", 0.0785, 0.1291, 0.6688], ["O", 0.4423, 0.2943, 0.4123], ["Ti", 0.1177, 0.4534, 0.1863], ["Hf", 0.6058, 0.0451, 0.826], ["Hf", 0.3299, 0.378, 0.0202], ["O", 0.066, 0.3128, 0.4983], ["O", 0.2741, 0.9802, 0.0888], ["Hf", 0.262, 0.3663, 0.4379], ["O", 0.9997, 0.7207, 0.2663], ["O", 0.6148, 0.2238, 0.9346], ["Hf", 0.7417, 0.829, 0.5966], ["Ti", 0.962, 0.3707, 0.6152], ["O", 0.7562, 0.3783, 0.033], ["O", 0.9575, 0.8924, 0.0779], ["O", 0.8727, 0.2511, 0.6784], ["O", 0.6631, 0.3908, 0.7271], ["O", 0.6854, 0.9435, 0.9898], ["Hf", 0.3573, 0.8569, 0.2092], ["O", 0.1088, 0.7365, 0.0394], ["Hf", 0.4606, 0.1414, 0.5302], ["Ti", 0.9702, 0.2026, 0.091], ["O", 0.2612, 0.1053, 0.8351], ["O", 0.016, 0.5489, 0.6171], ["O", 0.3876, 0.7608, 0.0526], ["O", 0.8745, 0.9583, 0.6215], ["O", 0.5262, 0.1439, 0.6948], ["O", 0.8526, 0.7646, 0.4383], ["Ti", 0.3052, 0.9776, 0.9264], ["Hf", 0.5299, 0.4321, 0.3153], ["O", 0.1011, 0.1256, 0.1417], ["Hf", 0.0242, 0.8684, 0.3827], ["Ti", 0.8282, 0.4377, 0.1813], ["Ti", 0.9491, 0.7088, 0.1088], ["Ti", 0.2841, 0.8699, 0.4768], ["O", 0.3753, 0.9871, 0.5344], ["Hf", 0.0946, 0.1205, 0.4832], ["O", 0.2706, 0.4879, 0.6114], ["O", 0.9955, 0.9918, 0.8573], ["Ti", 0.0401, 0.405, 0.895], ["Ti", 0.5901, 0.0172, 0.2828], ["Hf", 0.9235, 0.6278, 0.7826], ["Ti", 0.5617, 0.8158, 0.0089], ["O", 0.9026, 0.7331, 0.9227], ["O", 0.9577, 0.3333, 0.2062], ["O", 0.9654, 0.5329, 0.0995], ["O", 0.3904, 0.7766, 0.3687], ["O", 0.8352, 0.4627, 0.5352], ["O", 0.2334, 0.1692, 0.3826], ["O", 0.134, 0.9407, 0.523], ["O", 0.509, 0.5767, 0.6647], ["O", 0.3232, 0.7368, 0.5733], ["O", 0.9776, 0.0428, 0.3759], ["O", 0.7712, 0.6642, 0.6746], ["O", 0.8157, 0.5675, 0.2962], ["O", 0.2393, 0.5371, 0.1049], ["Ti", 0.6206, 0.2802, 0.0949], ["Hf", 0.9545, 0.5976, 0.4299], ["O", 0.4909, 0.3877, 0.1317], ["Ti", 0.6819, 0.5084, 0.6234], ["O", 0.3612, 0.2063, 0.0591], ["O", 0.9432, 0.2567, 0.9299], ["O", 0.6934, 0.3599, 0.2508], ["O", 0.4004, 0.5243, 0.9293], ["O", 0.6048, 0.1424, 0.1817], ["O", 0.1372, 0.3503, 0.0247], ["O", 0.5531, 0.8471, 0.2006], ["O", 0.197, 0.8839, 0.3097], ["O", 0.4681, 0.9439, 0.9067], ["O", 0.2394, 0.3405, 0.2393], ["O", 0.6408, 0.9094, 0.7147], ["O", 0.7772, 0.1101, 0.813], ["O", 0.0937, 0.4992, 0.3472], ["O", 0.6079, 0.6984, 0.9319], ["Hf", 0.7699, 0.2946, 0.8481], ["Ti", 0.9252, 0.0721, 0.7273], ["O", 0.2958, 0.2391, 0.5915], ["O", 0.2162, 0.8483, 0.8812], ["O", 0.3215, 0.346, 0.8268], ["O", 0.0943, 0.5571, 0.8698], ["Hf", 0.4654, 0.6463, 0.4775], ["O", 0.2958, 0.6479, 0.7814], ["Hf", 0.2614, 0.6632, 0.964], ["Hf", 0.1718, 0.6507, 0.6392], ["Ti", 0.2239, 0.2316, 0.7387], ["Hf", 0.6993, 0.7338, 0.297], ["O", 0.4115, 0.0236, 0.2715], ["O", 0.5629, 0.6122, 0.2923], ["O", 0.601, 0.068, 0.4373], ["O", 0.0909, 0.7176, 0.4835], ["Hf", 0.2734, 0.1404, 0.1983], ["O", 0.7472, 0.9339, 0.2733], ["O", 0.8388, 0.1123, 0.1081], ["Ti", 0.8046, 0.9478, 0.1099], ["Ti", 0.0393, 0.8434, 0.9069], ["O", 0.0917, 0.3466, 0.7482]]}, "run_times": ["r²SCAN and HSE06 on the channel's crystal in our DFT code (8 atoms): 15 s on 16 vCPUs (AMD EPYC).", "melt, quench and vibrations of the glass with PET-MAD, 6 runs (102 atoms): 2,140 to 2,190 s each on 4 vCPUs (AMD EPYC).", "r²SCAN relaxation of the glass in our DFT code, 6 runs (102 atoms): 198 to 529 s each on 16 vCPUs (AMD EPYC, Intel Xeon).", "levels of the glass in our DFT code, once with HSE06 and twice with dielectric-dependent PBE0, 6 runs (102 atoms): 435 to 1,007 s each on 16 vCPUs (AMD EPYC, Intel Xeon).", "melt and quench of the insulator on the channel with PET-MAD, 10 runs (220 atoms): 542 to 1,390 s each on 16 vCPUs (AMD EPYC, Intel Xeon).", "r²SCAN relaxation of the stack in our DFT code, 10 runs (220 atoms): 219 to 603 s each on 16 vCPUs (AMD EPYC, Intel Xeon)."]}